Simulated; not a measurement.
{"formula": "Rb3MgH5", "space_group": "I4/mcm", "property": "dielectric response", "method": {"name": "r²SCAN perturbation theory, at 0 K", "program": "dft", "known_error": "In our tests against measurements, in r²SCAN, electronic permittivities of main-group and closed-shell compounds were typically 4% too high (65 crystals), and static ones under 20 were 4% off (85, mostly measured at room temperature)."}, "notes": ["The indices and the reflectance, at normal incidence, hold well below the gap and above the vibrations, and the polarisability is by Clausius and Mossotti's relation. A single permittivity is a mean over directions, and the single index and the reflectance follow from the mean electronic permittivity. The principal indices are listed lowest first, and the birefringence is their spread.", "Tensors have x along a and y in the plane of a and b, and a Born tensor is that of the atom at its site's listed position, with a row for each direction of the field. An element's sites are numbered in the structure's order.", "The listed frequencies are harmonic, at Γ and transverse, with each degenerate set given once. Stability away from Γ wasn't calculated.", "The remaining notes are on the crystal's structure and ground state.", "The gap in r²SCAN is typically 20 to 30% too narrow, by our tests."], "values": {"static_permittivity": 8.41, "electronic_permittivity": 2.71, "ionic_permittivity": 5.69, "refractive_index": 1.65, "principal_refractive_indices": [1.644, 1.644, 1.653], "birefringence": 0.009, "reflectance_below_the_gap": 0.06, "electronic_polarisability_Å3_per_formula_unit": 16.6, "static_permittivity_tensor": [[8.29, 0, 0], [0, 8.29, 0], [0, 0, 8.63]], "electronic_permittivity_tensor": [[2.7, 0, 0], [0, 2.7, 0], [0, 0, 2.73]], "born_charges_e": [{"site": "Rb1", "mean": 1.11, "tensor": [[1.13, 0, 0], [0, 1.13, 0], [0, 0, 1.06]]}, {"site": "Rb2", "mean": 1.04, "tensor": [[1.03, 0.03, 0], [0.03, 1.03, 0], [0, 0, 1.07]]}, {"site": "Mg", "mean": 1.28, "tensor": [[1.25, 0, 0], [0, 1.25, 0], [0, 0, 1.34]]}, {"site": "H1", "mean": -1.0, "tensor": [[-1.0, 0.04, 0], [-0.04, -1.0, 0], [0, 0, -1.02]]}, {"site": "H2", "mean": -0.87, "tensor": [[-0.86, -0.06, -0.06], [-0.06, -0.86, -0.06], [-0.05, -0.05, -0.88]]}], "infrared_active_frequencies_cm-1": [54, 74, 81, 140, 156, 235, 434, 549, 574, 616, 693, 1258, 1259], "permittivity_that_each_adds": [0.43, 0.04, 0.0, 1.53, 0.78, 0.02, 0.76, 1.6, 0.32, 0.05, 0.01, 0.1, 0.06], "other_optical_frequencies_cm-1": [44, 51, 55, 63, 66, 70, 82, 87, 141, 180, 256, 299, 330, 446, 552, 573, 631, 662, 673, 685, 1242, 1269, 1357, 1363], "highest_polar_longitudinal_frequency_cm-1": 1311}, "structure": {"cell": {"a": 7.885, "c": 12.296}, "sites": [["Rb", "4a", 0, 0, 0.25], ["Rb", "8h", 0.1794, 0.6794, 0], ["Mg", "4b", 0, 0.5, 0.25], ["H", "4c", 0, 0, 0], ["H", "16l", 0.1308, 0.6308, 0.3418]], "relaxed_in": "r²SCAN", "starting_structure": "a calculated one from the Materials Project"}, "ground_state": {"method": "r²SCAN", "program": "dft", "energy_above_hull_meV_per_atom": 15, "magnetic_order": "none"}, "notes_on_the_results": {"notes": ["Of the 5.69 that the ions add to the mean permittivity, 1.60 comes from the vibration at 549 cm⁻¹ (kinetic energy 92% H), 1.53 from that at 140 cm⁻¹ (77% Mg, 12% Rb and 11% H) and 0.78 from that at 156 cm⁻¹ (74% Mg, 13% Rb and 13% H). The lowest vibration that adds 0.1 or more is at 54 cm⁻¹ (99% Rb), and adds 0.43. The polar vibrations' mean frequency, weighted by what each adds and taken over inverse squares, is 144 cm⁻¹.", "The lowest optical vibration's kinetic energy is 99% Rb, and the highest one's 100% H.", "The structure's symmetry forbids piezoelectricity."]}, "run_times": {"this_property": ["r²SCAN DFPT Γ-point phonons, permittivity and Born charges with their ground state (18 atoms, 3×3×3 k-mesh, further k-points of its own for the field's response): 29 s on 16 vCPUs (Intel Xeon)."]}}